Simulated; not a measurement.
{"formula": "BaIrZn2Ge", "space_group": "P4/mmm", "property": "Bader charges", "method": {"name": "r²SCAN, with Bader's analysis of the density", "program": "our DFT code", "known_error": "In our tests on over 100 crystals, our DFT code's and VASP's mean charges of an element differed by 0.01 e in the median, and by about 0.3 e at most, in perchlorates, where our DFT code's match a calculation with all the electrons."}, "notes": ["A Bader charge is not an oxidation state: in a salt it's usually smaller, and in an alloy it also counts how the atoms share the space.", "Our own script averages the atoms' charges, and gives any maximum of the density on a bond between two like atoms of a non-metal or metalloid to those atoms.", "Electrons between the atoms, as in an electride, count as an atom's unless the density has a maximum there.", "The values leave out spin–orbit coupling."], "values": {"mean_charges_e": {"Ba": 1.16, "Ir": -1.23, "Zn": 0.12, "Ge": -0.17}, "mean_basin_volumes_Å3": {"Ba": 27.8, "Ir": 24.3, "Zn": 19.0, "Ge": 23.6}}, "structure": {"cell": {"a": 4.902, "c": 4.727}, "sites": [["Ba", "1a", 0, 0, 0], ["Ir", "1d", 0.5, 0.5, 0.5], ["Zn", "2e", 0, 0.5, 0.5], ["Ge", "1c", 0.5, 0.5, 0]], "relaxed_in": "r²SCAN", "starting_structure": "a calculated one from the Alexandria database"}, "ground_state": {"method": "r²SCAN", "program": "our DFT code", "energy_above_hull_meV_per_atom": 71, "magnetic_order": "none"}, "run_times": {"this_property": ["Our DFT code, r²SCAN single point with Bader charges (5 atoms, 768 k-points): 19 s on 4 vCPUs (AMD EPYC)."]}}